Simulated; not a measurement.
{"series": "Ions by the loss of H from MH3(NHtBu), in the gas", "what_changes": "the central atom, M", "about": "These values are gathered from the members' own records, and the series may have further members that aren't given here. A pair of members is compared in the methods that have both. The methods disagree on it if two put it in opposite orders, each by more than any stated margin, and it's otherwise too close to tell if one is within that margin. Signs are counted likewise. A percentage is null where the mean size is within the margin. Agreement between methods doesn't show that they're right.", "quantities": [{"quantity": "the threshold at 0 K of dissociative attachment, with the electron on what is lost, in eV", "methods_and_checks": ["A threshold is the least energy that an electron has to bring for the parts at rest, with no barrier or resonance calculated, and a negative one means that the step gives out energy. Single points in PySCF, in a triple-zeta basis with diffuse functions (quadruple zeta for CCSD(T)), on ωB97X-D3(BJ) structures, with a shared spin–orbit shift and, unless the value is vertical, zero-point energy. A member may never have been made. Each ion has the lowest form that any start reached. Other isomers weren't searched for, and may lie lower. Thresholds of attachment aren't checked against measurements."], "members": [{"member": "e⁻ + SiH3(NHtBu) → SiH2(NHtBu) + H⁻", "ωB97M-V": 3.09, "PBE0-D3(BJ)": 3.02, "r²SCAN-D4": 2.93, "B2GP-PLYP-D3(BJ)": 3.23, "CCSD(T)": 3.11}, {"member": "e⁻ + GeH3(NHtBu) → GeH2(NHtBu) + H⁻", "ωB97M-V": 2.61, "PBE0-D3(BJ)": 2.65, "r²SCAN-D4": 2.54, "B2GP-PLYP-D3(BJ)": 2.82, "CCSD(T)": 2.72}, {"member": "e⁻ + SnH3(NHtBu) → SnH2(NHtBu) + H⁻", "ωB97M-V": 2.29, "PBE0-D3(BJ)": 2.31, "r²SCAN-D4": 2.19, "B2GP-PLYP-D3(BJ)": 2.45, "CCSD(T)": 2.35}], "agreement": {"margin": 0.05, "all methods": {"on_each_member's_sign": {"agree": 3, "disagree": 0}, "on_each_pair's_order": {"agree": 3, "disagree": 0}}, "PBE0-D3(BJ) against ωB97M-V": {"on_each_member's_sign": {"agree": 3, "disagree": 0}, "on_each_pair's_order": {"agree": 3, "disagree": 0}, "mean_difference": -0.00333, "mean_absolute_difference_as_percent_of_the_mean_size": 1.6, "mean_absolute_difference_in_changes_between_members_as_percent_of_their_mean_size": 13.7}, "r²SCAN-D4 against ωB97M-V": {"on_each_member's_sign": {"agree": 3, "disagree": 0}, "on_each_pair's_order": {"agree": 3, "disagree": 0}, "mean_difference": -0.11, "mean_absolute_difference_as_percent_of_the_mean_size": 4.1, "mean_absolute_difference_in_changes_between_members_as_percent_of_their_mean_size": 11.2}, "B2GP-PLYP-D3(BJ) against ωB97M-V": {"on_each_member's_sign": {"agree": 3, "disagree": 0}, "on_each_pair's_order": {"agree": 3, "disagree": 0}, "mean_difference": 0.17, "mean_absolute_difference_as_percent_of_the_mean_size": 6.4, "mean_absolute_difference_in_changes_between_members_as_percent_of_their_mean_size": 8.7}, "CCSD(T) against ωB97M-V": {"on_each_member's_sign": {"agree": 3, "disagree": 0}, "on_each_pair's_order": {"agree": 3, "disagree": 0}, "mean_difference": 0.0633, "mean_absolute_difference_as_percent_of_the_mean_size": 2.4, "mean_absolute_difference_in_changes_between_members_as_percent_of_their_mean_size": 11.3}}}, {"quantity": "the threshold at 0 K of dissociative ionisation, in eV", "methods_and_checks": ["A threshold is the least energy that an electron has to bring for the parts at rest, with no barrier or resonance calculated, and a negative one means that the step gives out energy. Single points in PySCF, in a triple-zeta basis with diffuse functions (quadruple zeta for CCSD(T)), on ωB97X-D3(BJ) structures, with a shared spin–orbit shift and, unless the value is vertical, zero-point energy. A member may never have been made. Each ion has the lowest form that any start reached. Other isomers weren't searched for, and may lie lower. The check that follows covers only the members that are marked as within it. On 16 measured thresholds of dissociative ionisation (of halomethanes, three hydrides and three carbonyls), ωB97M-V is off by a mean of 0.25 eV (2.1%), which passes the limit of 3% that was set beforehand, as do its trends."], "members": [{"member": "e⁻ + SiH3(NHtBu) → SiH2(NHtBu)⁺ + H + 2 e⁻", "ωB97M-V": 9.95, "PBE0-D3(BJ)": 9.89, "r²SCAN-D4": 9.94, "B2GP-PLYP-D3(BJ)": 9.86, "CCSD(T)": 10.01}, {"member": "e⁻ + GeH3(NHtBu) → GeH2(NHtBu)⁺ + H + 2 e⁻", "ωB97M-V": 9.75, "PBE0-D3(BJ)": 9.64, "r²SCAN-D4": 9.7, "B2GP-PLYP-D3(BJ)": 9.62, "CCSD(T)": 9.77}, {"member": "e⁻ + SnH3(NHtBu) → SnH2(NHtBu)⁺ + H + 2 e⁻", "ωB97M-V": 9.6, "PBE0-D3(BJ)": 9.45, "r²SCAN-D4": 9.51, "B2GP-PLYP-D3(BJ)": 9.43, "CCSD(T)": 9.59}], "agreement": {"margin": 0.05, "all methods": {"on_each_member's_sign": {"agree": 3, "disagree": 0}, "on_each_pair's_order": {"agree": 3, "disagree": 0}}, "PBE0-D3(BJ) against ωB97M-V": {"on_each_member's_sign": {"agree": 3, "disagree": 0}, "on_each_pair's_order": {"agree": 3, "disagree": 0}, "mean_difference": -0.107, "mean_absolute_difference_as_percent_of_the_mean_size": 1.1, "mean_absolute_difference_in_changes_between_members_as_percent_of_their_mean_size": 25.7}, "r²SCAN-D4 against ωB97M-V": {"on_each_member's_sign": {"agree": 3, "disagree": 0}, "on_each_pair's_order": {"agree": 3, "disagree": 0}, "mean_difference": -0.05, "mean_absolute_difference_as_percent_of_the_mean_size": 0.5, "mean_absolute_difference_in_changes_between_members_as_percent_of_their_mean_size": 22.9}, "B2GP-PLYP-D3(BJ) against ωB97M-V": {"on_each_member's_sign": {"agree": 3, "disagree": 0}, "on_each_pair's_order": {"agree": 3, "disagree": 0}, "mean_difference": -0.13, "mean_absolute_difference_as_percent_of_the_mean_size": 1.3, "mean_absolute_difference_in_changes_between_members_as_percent_of_their_mean_size": 22.9}, "CCSD(T) against ωB97M-V": {"on_each_member's_sign": {"agree": 3, "disagree": 0}, "on_each_pair's_order": {"agree": 3, "disagree": 0}, "mean_difference": 0.0233, "mean_absolute_difference_as_percent_of_the_mean_size": 0.3, "mean_absolute_difference_in_changes_between_members_as_percent_of_their_mean_size": 20.0}}}, {"quantity": "the threshold at 0 K of dissociative attachment, with the electron on what remains, in eV", "methods_and_checks": ["A threshold is the least energy that an electron has to bring for the parts at rest, with no barrier or resonance calculated, and a negative one means that the step gives out energy. Single points in PySCF, in a triple-zeta basis with diffuse functions (quadruple zeta for CCSD(T)), on ωB97X-D3(BJ) structures, with a shared spin–orbit shift and, unless the value is vertical, zero-point energy. A member may never have been made. Each ion has the lowest form that any start reached. Other isomers weren't searched for, and may lie lower. Thresholds of attachment aren't checked against measurements."], "members": [{"member": "e⁻ + SiH3(NHtBu) → SiH2(NHtBu)⁻ + H", "ωB97M-V": 2.68, "PBE0-D3(BJ)": 2.62, "r²SCAN-D4": 2.66, "B2GP-PLYP-D3(BJ)": 2.76, "CCSD(T)": 2.7}, {"member": "e⁻ + GeH3(NHtBu) → GeH2(NHtBu)⁻ + H", "ωB97M-V": 1.85, "PBE0-D3(BJ)": 1.84, "r²SCAN-D4": 1.83, "B2GP-PLYP-D3(BJ)": 1.92, "CCSD(T)": 1.91}, {"member": "e⁻ + SnH3(NHtBu) → SnH2(NHtBu)⁻ + H", "ωB97M-V": 1.19, "PBE0-D3(BJ)": 1.14, "r²SCAN-D4": 1.11, "B2GP-PLYP-D3(BJ)": 1.15, "CCSD(T)": 1.17}], "agreement": {"margin": 0.05, "all methods": {"on_each_member's_sign": {"agree": 3, "disagree": 0}, "on_each_pair's_order": {"agree": 3, "disagree": 0}}, "PBE0-D3(BJ) against ωB97M-V": {"on_each_member's_sign": {"agree": 3, "disagree": 0}, "on_each_pair's_order": {"agree": 3, "disagree": 0}, "mean_difference": -0.04, "mean_absolute_difference_as_percent_of_the_mean_size": 2.1, "mean_absolute_difference_in_changes_between_members_as_percent_of_their_mean_size": 3.4}, "r²SCAN-D4 against ωB97M-V": {"on_each_member's_sign": {"agree": 3, "disagree": 0}, "on_each_pair's_order": {"agree": 3, "disagree": 0}, "mean_difference": -0.04, "mean_absolute_difference_as_percent_of_the_mean_size": 2.1, "mean_absolute_difference_in_changes_between_members_as_percent_of_their_mean_size": 4.0}, "B2GP-PLYP-D3(BJ) against ωB97M-V": {"on_each_member's_sign": {"agree": 3, "disagree": 0}, "on_each_pair's_order": {"agree": 3, "disagree": 0}, "mean_difference": 0.0367, "mean_absolute_difference_as_percent_of_the_mean_size": 3.3, "mean_absolute_difference_in_changes_between_members_as_percent_of_their_mean_size": 8.1}, "CCSD(T) against ωB97M-V": {"on_each_member's_sign": {"agree": 3, "disagree": 0}, "on_each_pair's_order": {"agree": 3, "disagree": 0}, "mean_difference": 0.02, "mean_absolute_difference_as_percent_of_the_mean_size": 1.7, "mean_absolute_difference_in_changes_between_members_as_percent_of_their_mean_size": 5.4}}}]}